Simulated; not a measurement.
{"molecule": "TiBr", "what": "The cross section and rate for the ionisation of titanium monobromide by electrons, with its polarisability, in the gas", "formula": "BrTi", "about": "Each species is calculated as one molecule in vacuum, in its lowest form found. Molecules are chosen to fill series, and some have never been made.", "series": ["The ions of MBr, in the gas", "The ions of TiX, in the gas", "The ions of TiClₙBr, in the gas", "The ions of TiBrₙ, in the gas"], "method": {"structure": "The lowest form found of the neutral, a quartet, from starts that the learned potential OrbMol-v2 proposed. It was relaxed in ωB97X-D3(BJ), in PySCF.", "cross_section": "The binary-encounter-Bethe (BEB) model of Kim and Rudd (Phys. Rev. A 50, 3954), a formula with no fitted constant, on the binding and kinetic energies of Hartree–Fock orbitals from PySCF 2.15.1. Those are in def2-TZVP. The level with the largest share (82%) of the orbital that ωB97X-D3(BJ)'s ion lacks is moved to ωB97M-V's vertical ionisation energy, as is any that lies above that, and the others keep Hartree–Fock's energies, which are often too deep. The rates depend strongly on those levels, so they're rougher than the peak. It's the total over all the ions that a collision gives, but leaves out excitation followed by autoionisation. Orbitals of like energies are listed together. Atoms beyond Ne have that basis uncontracted, and SBKJC core potentials, after Huo and Kim (Chem. Phys. Lett. 319, 576). Ionisation from those cores is left out.", "on_G₀W₀'s_levels": "The same sum, on ωB97X-D3(BJ)'s orbitals in that basis, with their binding energies from PySCF's G₀W₀ (density-fitted, by analytic continuation), and with no level moved. Each estimates a band of the photoelectron spectrum, without spin–orbit coupling, though beyond about 20 eV a real band often breaks up into satellites. Levels that DFT puts deeper than 40 eV only keep DFT's energies, and are marked so. A level's make-up is Löwdin's, in the free atoms' orbitals. Each spin has levels of its own, which only roughly stand for the ion's multiplets.", "dipole_and_polarisability": "ωB97M-V without its VV10 term, in PySCF, with all electrons in x2c-TZVPPall and diffuse functions. The polarisability is the electronic part alone, from the dipole in small static fields."}, "checks_against_measurements": ["On 1 measured peak cross section of a transition metal's compound, BEB on Hartree–Fock's levels is off by 0.30 Å² (2.0%), but that is too few to judge. BEB on G₀W₀'s levels is off by 9.7%.", "The rates, and the cross sections away from the peak, aren't checked.", "On 23 measured first photoelectron bands of transition metals' compounds (mostly closed shells), G₀W₀ is off by a mean of 0.25 eV (2.6%) and at most 0.7 eV, which passes the limit of 5% that was set beforehand. Their deeper levels aren't checked.", "On 16 measured polarisabilities (of hydrides, halides, three metallocenes and OsO4), ωB97M-V is off by a mean of 0.31 Å³ (3.6%), which passes the limit of 6% that was set beforehand, as do its trends. It had no case like this one, so this counts as unchecked."], "vertical_ionisation_energy_eV": {"ωB97M-V": 6.95, "PBE0-D3(BJ)": 7.08, "r²SCAN-D4": 7.2, "B2GP-PLYP-D3(BJ)": 6.96, "CCSD(T)": 7.02}, "Hartree–Fock_orbitals_[binding_eV,kinetic_eV,electrons]": [[6.9, 11.0, 1, "moved to the ionisation energy"], [10.2, 32.4, 2], [10.6, 17.1, 2], [11.5, 20.1, 1], [11.8, 19.9, 1], [12.4, 87.5, 2], [26.5, 13.8, 2], [46.9, 64.8, 3], [51.5, 65.0, 3], [77.3, 36.6, 1], [81.2, 36.8, 1]], "BEB_cross_section_Å²": {"8 eV": 0.302, "10 eV": 0.839, "12 eV": 1.76, "15 eV": 3.47, "20 eV": 5.54, "30 eV": 7.59, "50 eV": 8.64, "70 eV": 8.55, "100 eV": 7.94, "200 eV": 6.0, "500 eV": 3.43, "1000 eV": 2.06}, "its_peak": {"eV": 56, "Å²": 8.68}, "BEB_rate_coefficient_for_Maxwellian_electrons_m³_per_s": {"kT = 2 eV": {"value": 1.1e-15, "with_the_methods'_highest_and_lowest_ionisation_energies": [9.4e-16, 1.1e-15]}, "kT = 3 eV": {"value": 5.4e-15, "with_the_methods'_highest_and_lowest_ionisation_energies": [5e-15, 5.4e-15]}, "kT = 5 eV": {"value": 2.4e-14, "with_the_methods'_highest_and_lowest_ionisation_energies": [2.2e-14, 2.4e-14]}, "kT = 10 eV": {"value": 8.7e-14, "with_the_methods'_highest_and_lowest_ionisation_energies": [8.5e-14, 8.7e-14]}}, "on_G₀W₀'s_levels": {"G₀W₀_levels_[binding_eV,kinetic_eV,electrons,make-up]": [[7.0, 27.5, 1, "72% Ti 4s, 23% Ti 3d"], [8.0, 89.3, 2, "79% Ti 3d"], [10.0, 17.7, 2, "95% Br 4p"], [10.2, 27.3, 2, "79% Br 4p, 20% Ti 3d"], [10.9, 21.9, 2, "87% Br 4p"], [22.5, 14.2, 2, "93% Br 4s"], [41.5, 64.3, 3, "100% Ti 3p", "DFT's"], [43.9, 64.6, 3, "100% Ti 3p", "DFT's"], [66.8, 36.4, 1, "100% Ti 3s", "DFT's"], [69.0, 36.6, 1, "100% Ti 3s", "DFT's"]], "BEB_cross_section_Å²": {"8 eV": 0.16, "10 eV": 0.707, "12 eV": 1.95, "15 eV": 3.81, "20 eV": 6.01, "30 eV": 8.35, "50 eV": 9.67, "70 eV": 9.65, "100 eV": 9.03, "200 eV": 6.88, "500 eV": 3.95, "1000 eV": 2.38}, "its_peak": {"eV": 58, "Å²": 9.74}, "BEB_rate_coefficient_for_Maxwellian_electrons_m³_per_s": {"kT = 2 eV": 1e-15, "kT = 3 eV": 5.6e-15, "kT = 5 eV": 2.5e-14, "kT = 10 eV": 9.5e-14}, "agreement": "Its first level, at 7.05 eV, is 1% above ωB97M-V's vertical ionisation energy. Its peak is 12% above that on Hartree–Fock's levels, and its rate at kT = 3 eV is 3% above theirs."}, "in_ωB97M-V": {"dipole_moment_D": 4.56, "mean_polarisability_Å³": 16.6}, "atoms_in_ωB97X-D3(BJ)_Å": "Ti 0.000 0.000 0.000; Br -1.149 -2.057 -0.517", "run_times": ["ωB97X-D3(BJ) relaxations of a neutral species, with its vibrations, and its single points in four functionals and with spin–orbit coupling, and its ions at that structure, its Hartree–Fock orbitals and its dipole in small fields, in PySCF (2 atoms): 386 s on 4 vCPUs (AMD EPYC).", "ωB97X-D3(BJ) single points of a neutral and its cation, with the neutral's Hartree–Fock orbitals and G0W0 levels, in PySCF (2 atoms): 70 s on 4 vCPUs (Intel Xeon)."]}